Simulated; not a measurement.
{"formula": "RbSn2Br5", "space_group": "I4/mcm", "property": "spin–orbit splittings at the band edges", "method": {"name": "r²SCAN with spin–orbit coupling", "program": "dft", "known_error": "In our tests on 11 semiconductors with no atom heavier than tellurium, r²SCAN's split-off energies were typically 5% under the measured ones (in Carrier and Wei, arXiv:cond-mat/0403409), while its gaps are usually too narrow, and its spin splittings have had only one test against measurement (Sakano et al., arXiv:1205.3005)."}, "notes": ["The bands, and so the gap, were made self-consistent with spin–orbit coupling, with no atom moved.", "The crystal has an inversion, which with time reversal keeps every level twofold, so no band's spins are split.", "Coordinates of k are in the reciprocal axes of the conventional cell.", "The remaining notes are on the crystal's structure and ground state.", "The gap of a halide in r²SCAN+rVV10 is typically 25 to 35% too narrow, by our tests."], "values": {"r²SCAN_gap_without_the_coupling_eV": 2.56, "r²SCAN_gap_with_the_coupling_eV": 2.5, "valence_top_at": "near k = (0.29, 0.28, 0.99)", "conduction_bottom_at": "near zone-boundary point k = (0, 0, 1)", "valence_spin_splitting_meV": 0, "valence_spin_splitting_coefficient_α_eV_Å": 0, "conduction_spin_splitting_meV": 0, "conduction_spin_splitting_coefficient_α_eV_Å": 0}, "measured": ["Measured: optical gap 3.08 eV (powder, 295 K, diffuse reflectance).", "Measured: optical gap 3.2 eV (powder, optical spectroscopy)."], "structure": {"cell": {"a": 8.355, "c": 14.604}, "sites": [["Rb", "4a", 0, 0, 0.25], ["Sn", "8h", 0.1777, 0.6777, 0], ["Br", "4c", 0, 0, 0], ["Br", "16l", 0.1605, 0.6605, 0.364]], "relaxed_in": "r²SCAN+rVV10", "starting_structure": "a calculated one from the Materials Project"}, "ground_state": {"method": "r²SCAN+rVV10", "program": "dft", "energy_above_hull_meV_per_atom": 0, "magnetic_order": "none"}, "notes_on_the_results": {"notes": ["Without the coupling, neither edge is a threefold level that lies clear of the other bands, so no split-off energy is given."]}, "run_times": {"this_property": ["r²SCAN single point, 2 runs (16 atoms): 10 s (16 k-points) and 15 s (75 k-points) on 4 vCPUs (AMD EPYC).", "r²SCAN single point with band energies (16 atoms, 16 k-points, bands at 38 k-points): 8 s on 16 vCPUs (AMD EPYC).", "r²SCAN single point with band energies, 4 runs (16 atoms, 16 k-points): from 12 s to 17 s (both of those: bands at 15 k-points) on 4 vCPUs (AMD EPYC), summing to 58 s.", "r²SCAN+SOC single point with band energies (16 atoms, 16 k-points, with a search for the band edges over many further k-points): 31 s on 16 vCPUs (AMD EPYC).", "Together these used 16 vCPU-minutes."]}}